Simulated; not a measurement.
{"formula": "HfSnMoO6", "space_group": "P4_2nm", "property": "refractive index and optical absorption", "method": {"name": "r²SCAN by independent particles, moved to HSE06's gap, without excitons, local fields, phonons or spin–orbit coupling", "program": "dft", "known_error": "We have no test on magnets, and in our tests on 54 other crystals with direct gaps over 1.2 eV, it missed the refractive index measured below the gap by 3% on average."}, "notes": ["Spin–orbit coupling, which is left out, may change the gap and this spectrum.", "The onsets share the error of HSE06's gap. In our one test on a magnet of a 4d or 5d metal HSE06's gap was about 2 eV wider than the measured one, and in 44 magnetic insulators of 3d metals it missed by 0.7 eV on average.", "The remaining notes are on the crystal's structure and ground state.", "r²SCAN can choose the wrong magnetic order, or give one to a crystal that really has none."], "caution": "Some of these results are doubtful; see the notes after them.", "values": {"refractive_index_at_long_wavelengths": 2.23, "electronic_permittivity": 4.96, "refractive_index_at_589_nm": 1.62, "refractive_index_at_589_nm_by_polarisation": {"across c": 1.87, "along c": 1.13}, "birefringence_at_long_wavelengths": 0.162, "birefringence_at_589_nm": 0.746, "abbe_number": null, "onset_of_direct_absorption_at_1_per_μm_eV": 1.9, "onset_above_band_gap_eV": 0.04, "onset_of_direct_absorption_at_10_per_μm_eV": 1.94, "direct_absorption_at_589_nm_per_μm": 21, "efficiency_of_an_ideal_solar_cell_0.5_μm_thick_by_direct_absorption_percent": 16.1}, "structure": {"cell": {"a": 4.765, "c": 9.585}, "sites": [["Hf", "2a", 0, 0, 0], ["Sn", "2a", 0, 0, 0.3367], ["Mo", "2a", 0, 0, 0.6702], ["O", "4c", 0.1929, 0.1929, 0.5058], ["O", "4c", 0.1963, 0.1963, 0.8353], ["O", "4c", 0.2019, 0.2019, 0.1706]], "relaxed_in": "r²SCAN", "starting_structure": "a calculated one from the Alexandria database"}, "ground_state": {"method": "r²SCAN", "program": "dft", "energy_above_hull_meV_per_atom": 97, "magnetic_order": "antiferromagnetic"}, "notes_on_the_results": {"notes": ["Every transition is moved up by 1.40 eV, which makes the least direct gap 1.90 eV, as in HSE06. The band gap in HSE06 is 1.86 eV, and without phonons nothing is absorbed between the two.", "The transition across r²SCAN's least direct gap is weak: its Kane energy 2|p|²/m is 0.01 eV, as a mean over polarisations (0.01 across c and 0.02 along c). No transition at that point up to 3.0 eV higher has a mean Kane energy of 1 eV. But absorption is strong just above that gap, so the transition across the least direct gap doesn't describe the edge.", "Up to 9 eV, the mean ε₂, smoothed, has 6 peaks, of which the lowest in energy and the most prominent are 3.3 at 2.0 eV, 2.3 at 3.7 eV, 3.8 at 5.1 eV and 6.4 at 8.8 eV.", "Light of 589 nm lies above the direct gap, so the index there is the real part of a complex one, which we haven't tested and which can change fast with the wavelength. The mean index doesn't rise from 656 nm to 486, where it is 2.89 and 2.21, so it has no Abbe number.", "The mean indices, the absorption, its onsets and the efficiency are from n and k averaged over the three principal polarisations, whose permittivities are the eigenvalues of the complex tensor. The electronic permittivity is the mean of those eigenvalues in the static limit, and so needn't be the mean index squared. At 589 nm the three polarisations have indices of 1.13, 1.87 and 1.87, and coefficients 4πk/λ of 44, 8.7 and 8.7 per μm. Where the polarisations differ much, a real film or powder can be far from their mean, depending on its grains' size and orientation. Strong transitions at lower photon energies push at least one polarisation's ε₁ near or below zero there. Local fields and those transitions' lifetimes would move and weaken that resonance, so the values at this wavelength are only rough.", "Sunlight (AM1.5G) offers 18.0 mA/cm² above the band gap of 1.86 eV, of which a film 500 nm thick on a mirror, with no reflection at its front, absorbs 11.3. With only the radiative loss of a perfect absorber with that gap, a film's efficiency would be 16.1%. That is as uncertain as the absorption near the edge.", "The shift exceeds the gap that it corrects, so the strength of the absorption near the edge is uncertain. Where that absorption is strong, the index is uncertain too, even at long wavelengths. In a magnet one shift for all transitions is crude, and those within an ion's own shell, which colour many such crystals, are missing.", "HSE06 can hold up moments and open a false gap in a compound of a 4d or 5d metal that is really a metal, as many ruthenates and molybdates are.", "The remaining notes are on the crystal's structure and ground state.", "Without a U, the gap in r²SCAN of a compound with moments on an open d shell can be several times too narrow."]}, "run_times": {"this_property": ["HSE06 single point with band energies (36 atoms, 3×3×3 k-mesh, bands at 4 k-points, spin-polarised): 1.9 min on 32 vCPUs (AMD EPYC).", "r²SCAN single point with independent-particle optics, 2 runs (36 atoms, 100 k-points, spin-polarised): 66 s (1 k-point for the optics, 85 empty bands) and 24 min (138 empty bands) on 16 vCPUs (AMD EPYC).", "Together these used 7.8 vCPU-hours."]}}